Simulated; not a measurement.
{"formula": "Pd5SnSe", "space_group": "P4/mmm", "property": "plasma frequency and Fermi velocity", "method": {"name": "r²SCAN", "program": "The DFT code and BoltzTraP2 26.3.1", "known_error": "In our tests on 28 metals, its plasma frequencies missed the measured ones by 13% in the median and were mostly too high, most of all in the magnets Fe and FeSn, at 1.7 and 2.6 times the measured."}, "notes": ["BoltzTraP2 interpolated the bands from 405 irreducible k-points. The sums over the Fermi surface are at 300 K, without spin–orbit coupling. The plasma frequency is Drude's, unscreened. All electrons are taken to have one mean free path λ, which isn't calculated. Correlations that make electrons heavier are left out."], "structure": {"cell": {"a": 4.091, "c": 6.983}, "sites": [["Pd", "1a", 0, 0, 0], ["Pd", "4i", 0, 0.5, 0.275], ["Sn", "1c", 0.5, 0.5, 0], ["Se", "1b", 0, 0, 0.5]], "relaxed_in": "r²SCAN", "starting_structure": "a calculated one from the Alexandria database"}, "values": {"plasma_frequency_eV": 4.29, "rms_fermi_velocity_1e5_m_per_s": 4.18, "resistivity_times_mean_free_path_1e-16_ohm_m2": 12.4, "lowest_plasma_frequency_eV": 4.15, "highest_plasma_frequency_eV": 4.56, "resistivity_times_mean_free_path_along_best_axis_1e-16_ohm_m2": 12.1, "resistivity_times_mean_free_path_along_worst_axis_1e-16_ohm_m2": 12.6}, "ground_state": {"method": "r²SCAN", "program": "dft", "energy_above_hull_meV_per_atom": 43, "magnetic_order": "none"}, "notes_on_the_results": {"notes": ["The plasma frequency is 4.15 eV in the ab plane and 4.56 along c, with a root mean square of 4.29. On their own k-mesh, these sums have 0.67 states per eV and atom at the Fermi level.", "The resistivity times λ is 12.6 × 10⁻¹⁶ Ω m² in the ab plane and 12.1 along c, with a harmonic mean of 12.4."]}, "run_times": {"this_property": ["r²SCAN single point with band energies, 2 runs (7 atoms, 384 k-points): 18 s (bands at 75 k-points) and 19 s (bands at 175 k-points) on 4 vCPUs (AMD EPYC).", "r²SCAN single point with band energies, 3 runs (7 atoms, 384 k-points): from 8 s to 12 s (both of those: bands at 320 k-points) on 16 vCPUs (AMD EPYC), summing to 29 s.", "BoltzTraP2, band interpolation and Boltzmann transport, 3 runs (7 atoms, 5 bands): from 5 s (75 irreducible k-points) to 5 s (405 irreducible k-points) on 4 vCPUs (Intel Xeon), summing to 15 s.", "Together these used 11 vCPU-minutes."]}}